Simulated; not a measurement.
{"formula": "KBH4", "space_group": "P4_2/nmc", "property": "point defect", "of": {"defect": "interstitial Li"}, "method": {"name": "DD-RSH-CAM supercell at one k-point, with the atoms held where r²SCAN left them after a search in PBEsol, and corrected for its size", "program": "VASP 6.6.1, with our DFT code for the band gap and the permittivities, and pydefect 0.10.1 for the correction"}, "notes": ["Charges from +1 to −1 were calculated, in a supercell of 96 atoms whose images lie 11.4 Å apart. There, at one mean-value k-point, away from Γ, VASP relaxed six defect structures with PBEsol, and then, with r²SCAN, the best at each charge that the defect held. A relaxation stops, often at its first step in the second functional, once it is predicted to gain under 4 meV more in the first or 8 meV in the second, and that gain is counted. One that runs out of steps may have up to 50 meV left. The size correction (after Kumagai and Oba) uses a static permittivity of 4.2 to 4.6 by axis.", "Only its likeliest places were calculated, so a lower one may have been missed. Only the nearest neighbours are listed, so longer bonds may be left out.", "The remaining notes are on the crystal's structure and ground state.", "The gap in r²SCAN is typically 20 to 30% too narrow, by our tests."], "caution": "Some of these results are doubtful; see the notes after them.", "structure": {"origin_choice": 2, "cell": {"a": 4.676, "c": 6.555}, "sites": [["K", "2a", 0.75, 0.25, 0.75], ["B", "2b", 0.75, 0.25, 0.25], ["H", "8g", 0.25, 0.5362, 0.6423]], "relaxed_in": "r²SCAN", "starting_structure": "a measured one, of the deuterated compound, from the Crystallography Open Database"}, "values": {"host_band_gap_eV": 10.0, "stable_charges": [1, 0], "further_charges_may_be_stable": true, "transition_levels": [{"charges": "+1/0", "above_valence_band_eV": null, "below_conduction_band_eV": null}]}, "ground_state": {"method": "r²SCAN", "program": "our DFT code", "energy_above_hull_meV_per_atom": 0, "magnetic_order": "none"}, "notes_on_the_results": {"notes": ["VASP then ran DD-RSH-CAM on two of the defect's structures and on the perfect cell, with the atoms held. Those are the states that were stable in r²SCAN or might become so, and the hybrid hasn't tested any other charge. The valence-band top is the perfect cell's highest level, moved by r²SCAN's step from its k-point to the true top, and the gap of 10.0 eV is DD-RSH-CAM's by our DFT code. DD-RSH-CAM's share of exact exchange falls from 100% at short range to 44% at long range, which is the inverse of the crystal's electronic permittivity, and is half way between at 0.4 Å.", "As the Fermi level rises through the gap, the defect's charge goes from +1 to 0. (+1/0) isn't settled: at a charge of 0, no state was found that holds its electron, but with a calculated band mass of 0.61 free-electron masses that would be bound too tightly for a hydrogen-like model. It isn't known whether the defect can turn negative.", "Counting from the valence-band top, the study from r²SCAN's energies, in HSE06's gap of 7.4 eV, has (+1/0) not settled.", "At a charge of +1, it has 8 H at 1.90 to 2.22 Å and 2 B at 2.25 Å.", "In DD-RSH-CAM some of the charge is in a band at a charge of 0, so that state is left out.", "These further numbers aren't settled. A state at a charge of 0 isn't counted, since some of the charge is in a band. If it is counted, then by DD-RSH-CAM's own states, at +1 and 0, (+1/0) lies 1.14 eV below the conduction-band bottom. The energy of so spread an electron depends on the cell. At its one k-point, the perfect crystal's lowest empty level lies 0.01 eV above the conduction-band bottom, and the electron gains up to 0.74 eV by exchange with itself."], "on_the_method": {"known_error": "This sort of defect wasn't checked systematically, but donors' levels deeper than 0.1 eV were 0.4 eV from measured ones on average, and anion vacancies' 0.2 eV."}}, "run_times": {"this_property": ["Our DFT code, r²SCAN DFPT permittivity and Born charges with their ground state (12 atoms, 64 k-points, further k-points of its own for the field's response): 12 s on 4 vCPUs (AMD EPYC).", "Our DFT code, RPA@r²SCAN dielectric matrix at one q-point with its ground state (12 atoms, 4 k-points, 1,287 empty bands, 150 eV screening cutoff): 13 s on 16 vCPUs (AMD EPYC).", "Our DFT code, DD-RSH-CAM single point (12 atoms, 32 k-points): 11 s on 16 vCPUs (AMD EPYC).", "Our DFT code, DD-RSH-CAM's screened stand-in single point with band energies (12 atoms, 32 k-points, bands at 2 k-points): 18 s on 16 vCPUs (AMD EPYC).", "Our DFT code, r²SCAN single point (12 atoms, 64 k-points): 6 s on 4 vCPUs (AMD EPYC).", "Our DFT code, HSE06 single point with band energies (12 atoms, 32 k-points, bands at 2 k-points): 12 s on 16 vCPUs (AMD EPYC).", "Our DFT code, r²SCAN single point with band energies (12 atoms, 180 k-points, bands at 4 k-points): 8 s on 4 vCPUs (AMD EPYC).", "Our DFT code, r²SCAN DFPT Γ-point phonons, permittivity and Born charges with their ground state (12 atoms, 64 k-points, further k-points of its own for the field's response): 12 s on 16 vCPUs (AMD EPYC).", "pydefect, finite-size charge corrections, 7 runs: 2 s each on 4 vCPUs, summing to 14 s.", "Its runs, timed or not, include those on the perfect crystal, and the semilocal search for the defect's structures."]}}